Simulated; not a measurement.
{"formula": "ZrZn22", "space_group": "Fd-3m", "property": "optical response and colour of a metal", "method": {"name": "r²SCAN", "program": "dft", "known_error": "In our tests on 21 metals, its reflectance near 633 nm missed the measured one by 4 percentage points in the median, but by 19 to 28 in copper, TiN and AuAl₂, and in an earlier test by 38 in VN."}, "notes": ["The spectrum is that of independent particles, without local fields or spin–orbit coupling. The free electrons' damping isn't calculated, but taken as 0.1 eV. The transitions between bands are smeared by 0.1 eV, and their lifetimes, which would smooth peaks and dips, are left out.", "A reflectance is a flat surface's at normal incidence, and the colour is that of its mirror reflection in daylight. They and ε are means over polarisations. The film is free-standing and has that mean ε, and the sunlight is AM1.5G. The sphere is far smaller than the wavelength, and a value for a range is a mean over photon energy.", "The lowest plasmon is taken as the first energy at which ε₁ rises through zero with an ε₂ under 2, or under 5 if that zero is sharp. The strongest peak of energy loss can lie far higher. Over 8 eV ε₁ often grazes zero, so the plasmon can be many eV wide, and another zero could have counted. Its energy hasn't been tested against measurement."], "values": {"unscreened_plasma_energy_of_free_electrons_eV": 3.64, "lowest_plasmon_eV": 13.68, "interband_onset_eV": null, "reflectance_percent": {"450 nm": 72, "550 nm": 71, "633 nm": 72, "650 nm": 72}, "permittivity_at_633_nm": {"ε1": -16, "ε2": 44}, "interband_ε2": {"0.5 eV": 107, "0.75 eV": 67, "1 eV": 63, "1.25 eV": 63, "1.5 eV": 60, "2 eV": 43, "3 eV": 21, "5 eV": 3.5}, "plasmonic_quality_−ε1/ε2_at_633_nm": 0.35, "colour_CIELAB": {"L*": 88, "a*": 0, "b*": -1, "C*": 1}, "sunlight_absorbed_by_an_opaque_piece_percent": 28, "daylight_through_a_10_nm_film_percent": 9, "absorption_of_a_small_sphere_in_water_um2_per_um3": {"400 to 700 nm": 7.0, "700 to 1350 nm": 2.3}, "mean_interband_ε2_from_800_to_2500_nm": 68}, "structure": {"origin_choice": 2, "cell": {"a": 13.916}, "sites": [["Zr", "8a", 0.125, 0.125, 0.125], ["Zn", "16c", 0, 0, 0], ["Zn", "16d", 0.5, 0.5, 0.5], ["Zn", "48f", 0.4856, 0.125, 0.125], ["Zn", "96g", 0.0616, 0.0616, 0.3194]], "relaxed_in": "r²SCAN", "starting_structure": "a measured one from the Crystallography Open Database"}, "ground_state": {"method": "r²SCAN", "program": "dft", "energy_above_hull_meV_per_atom": 7, "magnetic_order": "none"}, "notes_on_the_results": {"notes": ["The mean ε₁ first rises through zero at 0.76 eV, but with an ε₂ of 70 that is too damped to count as a plasmon. The lowest zero that is sharp, or has little loss, is the plasmon at 13.68 eV.", "The mean ε₂ of the transitions between bands is already over 1 at 0.3 eV, the lowest energy that is looked at, so no onset is given. A clear window, in which it stays under 1 just above the plasmon, is looked for only where the plasmon lies under 5 eV.", "The absorption of a small sphere of it in water has no strong, clear peak between 0.5 and 5 eV, but rises to 49 μm² per μm³ by 5 eV. The sphere's plasmon needs ε₁ near −3.5 and a small ε₂."]}, "run_times": {"this_property": ["r²SCAN single point with independent-particle optics (46 atoms, 5×5×5 k-mesh, 497 bands, k·p interpolation between the k-points): 82 s on 16 vCPUs (AMD EPYC)."]}}